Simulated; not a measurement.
{"material": "amorphous Hf₆₆Ba₂₃Zr₁₁ oxide", "family": "amorphous high-κ oxides", "design": {"base": "Hf", "second": "Ba", "second_percent": 23, "third": "Zr", "third_percent": 11, "fourth": null, "fourth_percent": 0, "nitrogen": 0}, "nominal_atomic_percent": {"Ba": 8.3, "Hf": 23.83, "O": 63.9, "Zr": 3.97}, "method": "The learned potential PET-MAD-S 1.6 cooled 6 melts of about 101 atoms (starting temperature 4400 to 4500 K) at 96 to 99 K/ps, with its pressure corrected to DFT's, to 45% of their starting temperature, and then to 300 K in a few ps. r²SCAN+rVV10 then relaxed each glass's atoms and volume at 0 K. Springs kept the hot anions from pairing. So fast a quench leaves more disorder than a real glass has, and the composition may really crystallise or unmix. VASP then calculated the cells in r²SCAN+rVV10 at one k-point, without spin. A cell counts as relaxed if no force is over 0.15 eV/Å. A learned potential proposes how the ions follow a strain or a field, and directions in which it slides are pinned. That can leave one cell's modulus a fifth too high. The moduli are Voigt's averages, an upper bound. Neighbours are counted within 1.32 times the cation's usual distance to its three nearest anions, and their means are over the cations. The mean bond length averages each kind of bond's median. The formation energy is from the elements' crystals and molecules, whose runs had their own cutoff and k-meshes, with no correction. The electrons' responses are plain r²SCAN's. The spectrum is of independent electrons on a finer mesh, with the empty bands raised by HSE06's shift. Tauc's line is fitted where α is 30,000 to 200,000 per cm, and no gap is given where it ends well below the cells' lowest transitions. The index is at 633 nm, from ε∞ in a finite field, with that spectrum's dispersion.", "check_against_measurements": {"summary": "Against measurements on dense films and bulk glasses of oxides and oxynitrides, this method's mean error, and its root-mean-square error in a change, were: density 1% low and 5% (45 cases); Young's modulus 18% low and 21% (29 cases); index 1% high and 3% (34 cases); dielectric constant κ 3% low and 37% (76 cases); Tauc gap 13% low and 23% (31 cases, and 1 with no value). Over amorphous materials of all sorts, they were 1% high and 2% for 50 bond lengths, and 1% high and 13% for 53 coordination numbers. No formation energy or thermal conductivity was compared.", "properties": {"density": {"bar": "met", "least_change_taken_as_resolved": "12%"}, "Young's modulus": {"bar": "missed, with an error in a change of 21% (23% among films), against a bar of 11% and 64% for predicting no change", "least_change_taken_as_resolved": "26%"}, "refractive index": {"bar": "missed, with an error in a change of 4.1% among films, against a bar of 3.5% and 19% for predicting no change", "least_change_taken_as_resolved": "7%"}, "dielectric constant κ": {"bar": "missed, with an error in a change of 37% (45% among films), against a bar of 15% and 90% for predicting no change", "least_change_taken_as_resolved": "57%"}, "Tauc gap": {"bar": "missed, with an error in a change of 23%, against a bar of 9% and 39% for predicting no change", "least_change_taken_as_resolved": "26%"}, "mean bond length": {"bar": "missed, with an error in a change of 2.7% among films, against a bar of 2% and 22% for predicting no change", "least_change_taken_as_resolved": "4%"}, "mean coordination number": {"bar": "missed, with an error in a change of 13% (15% among films), against a bar of 10% and 69% for predicting no change", "least_change_taken_as_resolved": "17%"}}}, "density_g_per_cm3": {"mean": 7.701, "standard_error": 0.05, "cells": 6}, "youngs_modulus_gpa": {"mean": 97.886, "standard_error": 4.411, "cells": 6}, "refractive_index": {"mean": 1.987, "standard_error": 0.008, "cells": 4}, "static_dielectric_constant": {"mean": 17.561, "standard_error": 0.754, "cells": 4}, "tauc_gap_ev": {"mean": 5.377, "standard_error": 0.072, "cells": 4}, "mean_coordination": {"mean": 6.44, "standard_error": 0.069, "cells": 6}, "mean_bond_length_angstrom": {"mean": 2.295, "standard_error": 0.014, "cells": 6}, "formation_energy_ev_per_atom": {"mean": -3.627, "standard_error": 0.006, "cells": 6}, "reuss_lower_bound_on_youngs_modulus_gpa": 87.28, "neighbours": {"Ba": {"O": {"number": 7.82, "median_distance_angstrom": 2.809}}, "Hf": {"O": {"number": 6.014, "median_distance_angstrom": 2.093}}, "O": {"Ba": {"number": 1.013, "median_distance_angstrom": 2.809}, "Hf": {"number": 2.244, "median_distance_angstrom": 2.093}, "Zr": {"number": 0.381, "median_distance_angstrom": 2.122}}, "Zr": {"O": {"number": 6.125, "median_distance_angstrom": 2.122}}}, "spectrum": {"note": "Near and below the gap it includes the defect states that so fast a quench leaves.", "photon_energy_ev": [4.4, 4.9, 5.4, 5.9, 6.4, 6.9, 7.4, 7.9, 8.4], "epsilon_2": [0.0, 0.001, 0.047, 0.362, 1.222, 2.536, 3.823, 4.602, 4.91]}, "notes_on_the_results": {"remarks": ["HSE06's highest filled and lowest empty levels at Γ, which may be a defect's, lie 5.17, 4.95, 5.16, 5.13 eV apart in the cells. It puts the six levels on each side of the gap 1.07 eV further apart, on average, than r²SCAN does.", "Tauc's line is fitted to the cells' mean r²SCAN spectrum of independent electrons, raised by that much, where α is 30,000 to 200,000 cm⁻¹. α first reaches 10,000 cm⁻¹ at 5.55 eV and 100,000 cm⁻¹ at 6.25 eV.", "The cells' own indices are 2.003, 1.994, 1.965, 1.986, and those cells' mean density is 7.661 g/cm³."]}, "run_times": ["melt and quench on the learned potential PET-MAD-S 1.6 (with VASP's single points, to correct its pressure), 6 runs (100 to 102 atoms): 7,140 to 11,306 s each on 4 vCPUs (AMD EPYC).", "r²SCAN+rVV10 relaxation in VASP, 6 runs (100 to 102 atoms): 528 to 1,411 s each on 16 vCPUs (AMD EPYC, Intel Xeon).", "r²SCAN response to a field in VASP, 4 runs (100 to 102 atoms): 1,309 to 3,400 s each on 16 vCPUs (AMD EPYC, Intel Xeon).", "r²SCAN+rVV10 force constants in VASP, 4 runs (100 to 102 atoms): 791 to 3,546 s each on 16 vCPUs (AMD EPYC, Intel Xeon).", "r²SCAN+rVV10 elastic constants in VASP, 6 runs (100 to 102 atoms): 1,140 to 2,977 s each on 16 vCPUs (AMD EPYC, Intel Xeon).", "HSE06 levels in VASP, 4 runs (100 to 102 atoms): 313 to 606 s each on 16 vCPUs (AMD EPYC, Intel Xeon).", "r²SCAN optical spectrum in VASP, 4 runs (100 to 102 atoms): 735 to 1,641 s each on 16 vCPUs (AMD EPYC, Intel Xeon)."]}